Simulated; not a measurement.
{"formula": "V2AlC", "space_group": "P6_3/mmc", "property": "relaxed structure and ground state", "method": {"name": "r²SCAN", "program": "VASP 6.6.1", "in_general": "The crystal is relaxed with density functional theory in VASP, a plane-wave PAW code, using r²SCAN, a meta-GGA functional, with spin. DFT starts from a learned potential's guess (PET-MAD or PET-OMat) where that lies near the starting structure, and from the starting structure too where the guess goes far. A few collinear magnetic orders are tried wherever a moment survives, and the relaxation keeps the starting symmetry unless such an order lowers it. All this is at 0 K, for perfectly ordered crystals, without zero-point energy, spin–orbit coupling, a Hubbard U or long-range dispersion forces. VASP gives the energies, forces and stresses, and our own optimiser moves the atoms and the cell, with the stress corrected for the finite cutoff."}, "values": {"volume_Å3_per_atom": 11.82, "density_g_per_cm3": 4.95, "formation_energy_eV_per_atom": -0.589, "cohesive_energy_eV_per_atom": 5.72, "band_gap_eV": 0.0, "magnetic_order": "none"}, "structure": {"cell": {"a": 2.885, "c": 13.113}, "sites": [["V", "4f", "1/3", "2/3", 0.5856], ["Al", "2c", "1/3", "2/3", 0.25], ["C", "2a", 0, 0, 0]], "relaxed_in": "r²SCAN", "starting_structure": "a calculated one from the Materials Project", "before_relaxation": {"space_group": "P6_3/mmc", "cell": {"a": 2.888, "c": 13.105}, "sites": [["V", "4f", "1/3", "2/3", 0.5864], ["Al", "2c", "1/3", "2/3", 0.25], ["C", "2a", 0, 0, 0]]}}, "notes_on_the_results": {"notes": ["Relaxed V₂AlC: space group P6_3/mmc, 8 atoms in the primitive cell, 11.82 Å³ per atom, 4.95 g/cm³", "Neighbours: V has 3 C at 2.01 Å, 3 Al at 2.72 Å and 9 V (3 at 2.80 and 6 at 2.89 Å). Al has 6 V at 2.72 Å and 6 Al at 2.89 Å [anticuboctahedron]. C has 6 V at 2.01 Å [CV₆ octahedron].", "Formation energy: −0.589 eV per atom, from bcc V (space group Im-3m), fcc Al (space group Fm-3m) and graphite (space group P6_3/mmc).", "Magnetism: no moments. No lower state came from starting with parallel or opposed spins. The first, coarse run had moments, which died in the relaxation.", "Band gap (r²SCAN): none, so it is a metal. The density of states at the Fermi level, averaged over about 0.1 eV, is 0.59 per eV per atom."]}, "run_times": {"this_calculation": ["VASP, r²SCAN single point, 10 runs (8 atoms): from 99 s (363 k-points, light settings) to 3.5 min (363 k-points, spin-polarised, light settings) on 4 vCPUs (AMD EPYC), summing to 27 min.", "VASP, r²SCAN single point, 2 runs (16 atoms, 216 k-points, spin-polarised, light settings): 5.5 to 6.8 min each on 16 vCPUs.", "The learned potential PET-OMat, finite-difference Hessian to precondition DFT's relaxation, 2 runs (8 atoms): 10 to 13 s each on 4 vCPUs (AMD EPYC).", "VASP, r²SCAN relaxation, 2 runs (8 atoms, 300 k-points, spin-polarised, 2 steps): 2.5 min each on 16 vCPUs (Intel Xeon).", "VASP, r²SCAN single point with band energies (8 atoms, 588 k-points, bands at 111 k-points): 5.9 min on 4 vCPUs (AMD EPYC).", "Together these used 6.8 vCPU-hours."]}}